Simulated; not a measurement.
{"formula": "Ca4BiNTe", "space_group": "Cmcm", "property": "spin–orbit splittings at the band edges", "method": {"name": "r²SCAN with spin–orbit coupling", "program": "dft", "known_error": "In our tests on 11 semiconductors with no atom heavier than tellurium, r²SCAN's split-off energies were typically 5% under the measured ones (in Carrier and Wei, arXiv:cond-mat/0403409), while its gaps are usually too narrow, and its spin splittings have had only one test against measurement (Sakano et al., arXiv:1205.3005)."}, "notes": ["The bands, and so the gap, were made self-consistent with spin–orbit coupling, with no atom moved.", "The crystal has an inversion, which with time reversal keeps every level twofold, so no band's spins are split.", "Coordinates of k are in the reciprocal axes of the conventional cell.", "The remaining notes are on the crystal's structure and ground state.", "Without spin–orbit coupling, the gap in r²SCAN+rVV10 of a compound of Pb, Bi or Po can be far wider than the real one, as it is in PbTe and Bi₂Te₃.", "With spin–orbit coupling a gap in r²SCAN+rVV10 is usually too narrow, so it needn't be nearer the real one than the gap without."], "caution": "Some of these results are doubtful; see the notes after them.", "structure": {"cell": {"a": 6.768, "b": 15.988, "c": 6.774}, "sites": [["Ca", "4c", 0, 0.0943, 0.25], ["Ca", "4c", 0, 0.4029, 0.25], ["Ca", "8d", 0.25, 0.25, 0], ["Bi", "4c", 0, 0.8936, 0.25], ["N", "4c", 0, 0.2515, 0.25], ["Te", "4c", 0, 0.6067, 0.25]], "relaxed_in": "r²SCAN+rVV10", "starting_structure": "a calculated one from the Alexandria database"}, "values": {"r²SCAN_gap_without_the_coupling_eV": 0.98, "r²SCAN_gap_with_the_coupling_eV": 0.6, "valence_top_at": "Γ", "conduction_bottom_at": "zone-boundary point k = (0, 1, 0)", "valence_spin_splitting_meV": 0, "valence_spin_splitting_coefficient_α_eV_Å": 0, "conduction_spin_splitting_meV": 0, "conduction_spin_splitting_coefficient_α_eV_Å": 0}, "ground_state": {"method": "r²SCAN+rVV10", "program": "dft", "energy_above_hull_meV_per_atom": 28, "magnetic_order": "none"}, "notes_on_the_results": {"notes": ["In so narrow a gap the coupling may have inverted the bands, which this calculation doesn't check.", "Without the coupling, the valence edge at Γ has three levels within 94 meV. With it, the second pair of levels there lies 130 meV lower than the first, and the third 982 meV lower. The closest fit to one threefold level has a split-off energy of 915 meV. That doesn't count as a value, since without the coupling another level lies 966 meV lower, and the coupling here may be strong enough to mingle the two.", "Without the coupling, the conduction edge isn't a threefold level that lies clear of the other bands, so it gets no split-off energy."]}, "run_times": {"this_property": ["r²SCAN single point, 2 runs (14 atoms): 10 s (36 k-points) and 19 s (120 k-points) on 4 vCPUs (AMD EPYC).", "r²SCAN single point with band energies (14 atoms, 72 k-points, bands at 82 k-points): 17 s on 16 vCPUs (AMD EPYC).", "r²SCAN single point with band energies, 2 runs (14 atoms, 72 k-points): 21 s (bands at 7 k-points) and 26 s (bands at 16 k-points) on 4 vCPUs (AMD EPYC).", "r²SCAN+SOC single point with band energies (14 atoms, 48 k-points, with a search for the band edges over many further k-points): 34 s on 16 vCPUs (AMD EPYC).", "Together these used 19 vCPU-minutes."]}}